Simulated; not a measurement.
{"formula": "La3TaO7", "space_group": "Cmcm", "property": "a calculation that gave no result", "of": {"calculation": "a core-hole calculation", "settings": {"element": "Ta"}}, "method": {"name": "a core-hole calculation, for the crystal as relaxed in r²SCAN", "program": "VASP 6.6.1"}, "notes": ["The remaining notes are on the crystal's structure and ground state.", "In a wide-gap oxide of Ti, V, Nb, Ta, Mo or W, the gap in r²SCAN is typically 0 to 15% below the measured edge of absorption, by our tests."], "caution": "The crystal's structure or ground state is in some doubt; see the notes after the results.", "structure": {"cell": {"a": 11.198, "b": 7.58, "c": 7.778}, "sites": [["La", "4a", 0, 0, 0], ["La", "8g", 0.2269, 0.2982, 0.25], ["Ta", "4b", 0, 0.5, 0], ["O", "4c", 0, 0.4375, 0.25], ["O", "8g", 0.1301, 0.0246, 0.25], ["O", "16h", 0.1242, 0.315, 0.533]], "relaxed_in": "r²SCAN", "starting_structure": "a calculated one from the Materials Project"}, "ground_state": {"method": "r²SCAN", "program": "our DFT code", "energy_above_hull_meV_per_atom": 0, "magnetic_order": "none"}, "notes_on_the_results": {"notes": ["The electrons did not reach self-consistency.", "The remaining notes are on the crystal's structure and ground state.", "Learned potentials relaxed some other structures of this formula and put them higher, and DFT didn't calculate them, so one may still be lower."]}, "run_times": {"this_calculation": ["VASP, r²SCAN ground state with its core levels (22 atoms, 128 k-points): 36 min on 16 vCPUs (AMD EPYC).", "VASP, r²SCAN ΔSCF core-level binding energy from a ground state and a core-hole run, with its SCF unconverged (88 atoms, 4 k-points): 2.2 h on 16 vCPUs (Intel Xeon).", "Together these used 44 vCPU-hours."]}}